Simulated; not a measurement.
{"property": "binding of a point defect to a dislocation", "host": "Si", "host_structure": "diamond-cubic", "dislocation": "90° Shockley partial", "burgers_vector": "1/6⟨112⟩, 2.22 Å long", "line": "⟨110⟩", "glide_plane": "{111}", "form": "glide set, with the single-period reconstruction, which in r²SCAN lies 0.06 eV/Å above the lowest form found", "defect": "Ir in place of Si", "series": ["Substitutes for Si, and its vacancy, at the 90° Shockley partial (single period) in Si, by defect", "Ir in place of Si at the dislocations of Si, by dislocation", "Substitutional Ir at the 90° Shockley partial (single period) in diamond-cubic elements, by host"], "definition": "The defect's energy in the perfect crystal less that at its best place found at the core, each over the same cell without it, so that a positive value means attraction. The defect is defined by the atoms added and removed, and may take any shape. The main value has the Fermi level at the middle of each method's own gap, and on each side the charge that HSE06 makes stable there, among those found. The cores' own bands keep their filling.", "cell": "A periodic cell of 576 atoms, 15.4 Å long along the line, has two straight dislocations of opposite sign, joined by a ribbon of intrinsic stacking fault. Each lies 19 Å from the nearest other, and the cell was strained to cancel its mean stress, except along the line. One dislocation takes the defect.", "method": "Plane-wave PAW DFT in our DFT code, at 0 K, with no vibrations or spin–orbit coupling. Every run has a cutoff of 330 eV (the middle of its fade, and below the program's default for many elements) and Gaussian smearing of 0.01 eV. r²SCAN relaxed the structures, at its own lattice. The values in HSE06 and a dielectric-dependent r²SCAN hybrid (8.5% exact exchange, which is 1/ε∞ in r²SCAN) are single points on those. Each supercell's energy follows our DFT code's search for lower electronic states, magnetic ones included. The reference is a perfect supercell of 576 atoms with the same length along the line. Forces are under 0.02 eV/Å, at the k-point (¼, ¼, ¼). Charged cells have Kumagai and Oba's correction, with r²SCAN's static permittivity (a mean of 11.7), and the two cells are aligned by the potential at the atoms farthest from the cores. A charge counts only where our own test finds its carriers bound to the defect, and not spread through the cell or along a core. A carrier that only a hybrid's own relaxation would trap is missed.", "search": "At the core the learned potential PET-MAD made 64 relaxations, from unlike sites and from random leaps. At each charge of the main search another learned potential relaxed 44 starts. DFT relaxed 15 structures: the lowest of those and some sites picked for their strain or bonding, and at other charges its own lowest and some with a bond opened. The perfect crystal was searched likewise, with 3 in DFT.", "known_errors": "This kind of calculation missed its small check against measurements. In Si, r²SCAN binds neutral O 44% and neutral B 90% more strongly than measured, and neutral Au 53% more weakly, though measurements average over sites. A weaker check of sites, mostly against images of nitride alloys, passed with 9 of 10: in eight cases in GaN, AlN and diamond (four from one experiment) r²SCAN puts the solute on the observed side of the core, as its size alone would, and in GaN it picks the dislocation that gathers more Al, but not the one that gathers more Mg. Binding energies in other hosts, and the charge levels, are unchecked. In 15 repeats, a cell with 1.8 times the atoms changed r²SCAN's binding by 0.025 eV (3%) on average, and by up to 0.08 eV (20%) for a charged dopant in GaAs. In 5, a longer line changed it by 0.016 eV (1%) on average. In 29 random cases, two searches from different seeds, one twice as wide and neither with exchanges of atoms, gave main values within 0.05 eV in 25. For a vacancy and an interstitial in SiC they differed by 0.6 and 0.7 eV (19 and 66%). In 6 cases the energy at some charge differed by over 0.1 eV, so the other charges and the levels are less sure. On 67 bindings in 14 semiconductors, r²SCAN in VASP differed by 0.024 eV (2%) on average, and at most by 0.18 eV (43%), for Cu in InP. That leaves out five in which VASP ended in another spin state, and those in which it gave no value. In 58 tests of r²SCAN, PBEsol and RPBE on small cells, these settings gave forces within 0.5% of those at 600 eV with the default cores.", "charge": {"at_the_core": -1, "in_the_perfect_crystal": 1}, "binding_energy_eV": {"r²SCAN": 1.05, "HSE06": 1.22, "dielectric-dependent r²SCAN hybrid": 1.16}, "agreement": "All find attraction. They span 0.17 eV, or 15% of their mean size.", "by_charge": {"+1": {"r²SCAN at the core": "6 Si at 2.36–2.81 Å, 0.0 μB", "r²SCAN in the perfect crystal": "4 Si at 2.32 Å, 0.0 μB", "binding_eV": {"r²SCAN": 0.53, "HSE06": 0.52}}, "0": {"r²SCAN at the core": "6 Si at 2.36–2.80 Å, 1.0 μB", "r²SCAN in the perfect crystal": "4 Si at 2.31–2.33 Å, 1.0 μB", "binding_eV": {"r²SCAN": 0.94, "HSE06": 1.05}}, "−1": {"r²SCAN at the core": "4 Si at 2.28–2.39 Å, 0.0 μB", "r²SCAN in the perfect crystal": "4 Si at 2.29–2.30 Å, 0.0 μB", "binding_eV": {"r²SCAN": 1.48, "HSE06": 1.6}}}, "charge_levels": {"about": "Transitions between the charges that count, in eV above the perfect crystal's valence edge, so with no shallow, hydrogen-like ones. HSE06 has only the charges that r²SCAN makes stable in or near its gap, at the core or in the crystal. The core's are given only within the window in which the clean core stays neutral, as judged by the clean array's bands and by opening a bond to trap two carriers.", "r²SCAN": {"crystal's_gap": 0.77, "in_the_perfect_crystal": {"+1/0": 0.45, "0/−1": 0.76}, "window": [0.08, 0.59], "at_the_core": {"0/−1": 0.21}, "binding_eV_with_the_Fermi_level_at_the_window's_ends": [0.57, 1.32]}, "HSE06": {"crystal's_gap": 1.15, "in_the_perfect_crystal": {"+1/0": 0.61, "0/−1": 0.93}, "window": [0.1, 0.98], "at_the_core": {"0/−1": 0.38}, "binding_eV_with_the_Fermi_level_at_the_window's_ends": [0.54, 1.6]}}, "by_place": {"about": "r²SCAN's binding at each unlike place that it relaxed, with the charge 0 there and in the perfect crystal. It leaves out 1 where the defect didn't hold that charge or the other dislocation changed, which may be lower.", "columns": ["x from the core's middle (Å)", "y", "the clean site's volume (% over the crystal's)", "nearest atoms", "binding (eV)"], "rows": [[-0.5, -0.3, 0.0, "6 Si at 2.36–2.80 Å", 0.94], [1.7, 0.1, 0.8, "5 Si at 2.24–2.53 Å", 0.78], [-1.6, 0.1, 1.1, "5 Si at 2.24–2.62 Å", 0.76], [-0.5, -3.6, -6.1, "4 Si at 2.27–2.34 Å", 0.19], [-8.3, 10.0, 0.0, "4 Si at 2.30–2.33 Å", 0.08, "between the dislocations"], [0.6, 3.4, 6.3, "4 Si at 2.30–2.39 Å", 0.05]]}, "structures_in_r²SCAN": {"about": "Of the main states. Atoms are given in Å from the guest, with z along the line, and at the core y normal to {111}. The crystal's nearest neighbours are 2.36 Å apart. A Löwdin charge depends on its basis, and suits only a comparison of the two places.", "clean_core": {"period_ang": 3.85, "in_7.70_ang_of_line": {"rings_of_3_4_5_or_7_atoms": {"5": 2, "7": 6}, "atoms_without_their_four_usual_neighbours": {}}, "shortest_and_longest_bonds_ang": {"Si–Si": [2.31, 2.45]}, "least_and_greatest_bond_angle_deg": [97, 134]}, "at_the_core": {"ang_from_the_core's_middle": 0.8, "side": "level with its middle", "clean_site's_Voronoi_volume_percent_over_the_crystal's": 0.0, "clean_site's_neighbours": {"Si": 4}, "electron's_potential_energy_at_the_clean_site_over_the_far_atoms'_eV": -0.08, "nearest_atoms": "4 Si at 2.28–2.39 Å", "ang_off_its_site": 0.46, "host_atoms_that_moved_over_0.3_bonds": 0, "Lowdin_charge_e": 0.16, "moment_added_to_the_cell_muB": 0.0, "charge_correction_eV": 0.07, "atoms": ["Ir 0.00 0.00 0.00", "Si -1.13 0.58 -1.89", "Si -0.68 -2.21 0.18", "Si -1.42 0.58 1.81", "Si 1.94 -0.25 -1.38", "Si 2.74 0.67 0.64", "Si 1.80 -0.22 2.69", "Si -0.96 2.99 -1.69", "Si 0.24 -3.28 -1.69", "Si -0.43 -0.23 3.72", "Si -1.03 2.96 2.13", "Si 2.41 -2.52 -1.58", "Si 0.21 -3.31 2.08", "Si 2.52 3.04 0.38", "Si -3.52 -0.03 -1.83", "Si -0.31 -0.21 -4.03", "Si 2.35 -2.49 2.34", "Si -3.70 -0.01 2.03", "Si -2.87 -3.10 0.20"]}, "in_the_perfect_crystal": {"nearest_atoms": "4 Si at 2.32 Å", "ang_off_its_site": 0.0, "host_atoms_that_moved_over_0.3_bonds": 0, "Lowdin_charge_e": 0.17, "moment_added_to_the_cell_muB": 0.0, "charge_correction_eV": 0.06, "atoms": ["Ir 0.00 0.00 0.00", "Si -2.19 -0.78 0.00", "Si 1.10 -0.78 1.89", "Si 1.10 -0.78 -1.90", "Si 0.00 2.32 0.00", "Si -1.12 3.13 1.93", "Si -3.32 0.01 1.93", "Si -1.12 3.13 -1.94", "Si 2.23 3.13 0.00", "Si -3.32 0.01 -1.94", "Si -0.01 0.01 3.84", "Si 3.34 0.01 -1.91", "Si 3.34 0.01 1.91", "Si -2.20 -3.15 0.00", "Si 1.10 -3.15 1.91", "Si -0.01 0.01 -3.85", "Si 1.10 -3.15 -1.91"]}}, "run_times": ["r²SCAN relaxation of the host alone in the dipole's cell, with a search for lower electronic states, in our DFT code (576 atoms): 340 s on 32 vCPUs (AMD EPYC).", "a search of a defect's sites and shapes, with the learned potential PET-MAD, 2 runs (576 atoms): 249 to 302 s each on 16 vCPUs (AMD EPYC, Intel Xeon).", "r²SCAN relaxation of the defect in the dipole's cell, with a search for lower electronic states, in our DFT code, 15 runs (576 atoms): 38 to 82 s each on one H100.", "relaxations with a learned potential, and not DFT, 6 runs (576 atoms): 3 to 10 s each on one shared H100.", "HSE06 single point of the defect in the dipole's cell, with a search for lower electronic states, in our DFT code, 3 runs (576 atoms): 57 to 307 s each on one H100.", "HSE06 single point of the host alone in the dipole's cell, with a search for lower electronic states, in our DFT code (576 atoms): 47 s on one H200.", "r²SCAN relaxation of carriers that the clean core traps, in the dipole's cell, with a search for lower electronic states, in our DFT code, 2 runs (576 atoms): 328 to 1,663 s each on 32 vCPUs (AMD EPYC).", "dielectric-dependent r²SCAN hybrid single point of the defect in the dipole's cell, with a search for lower electronic states, in our DFT code (576 atoms): 74 s on one H100.", "dielectric-dependent r²SCAN hybrid single point of the host alone in the dipole's cell, with a search for lower electronic states, in our DFT code (576 atoms): 59 s on one H200.", "r²SCAN relaxation of the host alone in the perfect supercell, with a search for lower electronic states, in our DFT code (576 atoms): 321 s on 32 vCPUs (AMD EPYC).", "r²SCAN relaxation of the defect in the perfect supercell, with a search for lower electronic states, in our DFT code, 3 runs (576 atoms): 34 to 64 s each on one H100.", "HSE06 single point of the defect in the perfect supercell, with a search for lower electronic states, in our DFT code, 3 runs (576 atoms): 54 to 69 s each on one H100.", "HSE06 single point of the host alone in the perfect supercell, with a search for lower electronic states, in our DFT code (576 atoms): 47 s on one H100.", "dielectric-dependent r²SCAN hybrid single point of the defect in the perfect supercell, with a search for lower electronic states, in our DFT code (576 atoms): 73 s on one H100.", "dielectric-dependent r²SCAN hybrid single point of the host alone in the perfect supercell, with a search for lower electronic states, in our DFT code (576 atoms): 56 s on one H200."]}